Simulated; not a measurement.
{"series": "W adatoms on monolayer WSe₂, under strain", "what_changes": "the biaxial strain", "about": "These values are gathered from the members' own records, and the series may have further members that aren't given here. A pair of members is compared in the methods that have both. The methods disagree on it if two put it in opposite orders, each by more than any stated margin, and it's otherwise too close to tell if one is within that margin. Signs are counted likewise. A percentage is null where the mean size is within the margin. Agreement between methods doesn't show that they're right.", "quantities": [{"quantity": "barrier for hopping, in the easiest direction, in eV", "methods_and_checks": ["Plane-wave PAW in the DFT code. Sites and paths were searched on a learned potential that was corrected to each member's first method, and were converged in every semilocal one, while any hybrid's values are single points. A barrier for hopping is the highest saddle on the lowest route that was found from the adatom's lowest site to a copy of it, less that site's energy. On flat faces, mostly of metals, r²SCAN+rVV10's barriers have a median error of 26% against 87 measurements, which misses our mark of 20%. Only 9 of them weren't on metals."], "members": [{"member": "no strain", "note": "Its own record lists a doubt, and the adatom is only metastable on the surface. A rearranged structure has an adsorption energy of -3.95 eV in r²SCAN+rVV10.", "r²SCAN+rVV10": 0.236, "HSE06": 0.126}, {"member": "1.5% of biaxial tension", "note": "Its own record lists a doubt, and the adatom is only metastable on the surface. A rearranged structure has an adsorption energy of -4.19 eV in r²SCAN+rVV10.", "r²SCAN+rVV10": 0.292, "HSE06": 0.18}]}, {"quantity": "adsorption energy, in eV", "methods_and_checks": ["Plane-wave PAW in the DFT code. Sites and paths were searched on a learned potential that was corrected to each member's first method, and were converged in every semilocal one, while any hybrid's values are single points. An adsorption energy is from the clean slab and the free atom, and is negative where the atom binds. Against 26 measured adsorption energies of metal atoms, nearly all on metals, r²SCAN+rVV10's median error is 26% (0.53 eV; always guessing the measured median gives 15%), and it binds too strongly in 21. That misses our mark of 10%."], "members": [{"member": "no strain", "note": "Its own record lists a doubt, and the adatom is only metastable on the surface. A rearranged structure has an adsorption energy of -3.95 eV in r²SCAN+rVV10.", "r²SCAN+rVV10": -1.177, "HSE06+D3(BJ)": -1.387}, {"member": "1.5% of biaxial tension", "note": "Its own record lists a doubt, and the adatom is only metastable on the surface. A rearranged structure has an adsorption energy of -4.19 eV in r²SCAN+rVV10.", "r²SCAN+rVV10": -1.254, "HSE06+D3(BJ)": -1.453}, {"member": "3% of biaxial tension", "note": "Its own record lists a doubt, and the adatom is only metastable on the surface. A rearranged structure has an adsorption energy of -3.66 eV in r²SCAN+rVV10.", "r²SCAN+rVV10": -1.475, "rev-vdW-DF2": -1.909, "PBEsol": -2.168, "HSE06+D3(BJ)": -1.732}]}]}